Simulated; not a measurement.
{"formula": "Mg2Ag4ZnGa2", "space_group": "C2/m", "property": "orbital make-up of the electronic states", "method": {"name": "r²SCAN, with Löwdin's projections of the states", "program": "our DFT code", "known_error": "In our tests on 61 crystals, our DFT code and VASP agreed within 0.05 eV on a centre and 1 point on a share nine times in ten, but another choice of orbitals often changes a share by 10 to 60% of itself, and typically moves a centre by 0.1 eV, or by 0.3 for an early metal's d and 0.7 for a metal's p."}, "notes": ["Our DFT code projects the states on free atoms' orbitals, made orthogonal by Löwdin's method, and our own script averages over energy, so counts and shares are approximate.", "A shell's centre is the mean energy of the middle 80% of its filled states, over all its element's atoms, and its marks are the means around their 10% and 90% points. Its count includes its share of the bonds, so a formally empty shell has one too.", "In our tests against measurement (in arXiv:1505.05245 and arXiv:2007.11150), r²SCAN put the d states of Zn and Cd 1.6 to 3.2 eV too high.", "Energies are from the Fermi level, and states are counted down to −12 eV, or −17 for Zn 3d, Ga 4s and Ga 4p. A shell may have gaps between its marks, so its centre is a mean and needn't be a level. Weight in a distant band can pull a mark far out, and the centre too.", "Densities of states are of both spins, and are converged to about 5%, except beside narrow peaks and in dips. Those at the Fermi level are averaged over about 0.1 eV, so beside a steep edge they take in its tail."], "caution": "Some of these results are doubtful; see the notes after them.", "values": {"filled_shells": {"Ag 4d": {"electrons_per_atom": 9.8, "centre_eV": -5.41, "lower_mark_eV": -6.4, "upper_mark_eV": -4.3}, "Zn 3d": {"electrons_per_atom": 10.0, "centre_eV": -7.81, "lower_mark_eV": -8.0, "upper_mark_eV": -7.1}, "Ga 4s": {"electrons_per_atom": 1.5, "centre_eV": -6.08, "lower_mark_eV": -9.7, "upper_mark_eV": -1.5}, "Ga 4p": {"electrons_per_atom": 2.7, "centre_eV": -3.61, "lower_mark_eV": -7.8, "upper_mark_eV": -0.7}}, "states_at_the_fermi_level_per_eV_per_atom": 0.27, "mean_states_per_eV_per_atom_in_ranges_from_the_fermi_level": {"−1.5 to 0 eV": 0.28, "−0.3 to 0 eV": 0.25, "0 to 0.3 eV": 0.28, "0 to 1.5 eV": 0.28}, "shares_at_the_fermi_level_percent": {"Ga 4p": 32, "Ga 4s": 8, "Ag 4d": 6, "the rest": 53}, "states_at_the_fermi_level_per_eV_per_atom_of_its_element": {"Ag 4d": 0.037, "Zn 3d": 0.006, "Ga 4s": 0.097, "Ga 4p": 0.39}}, "structure": {"cell": {"a": 14.368, "b": 3.156, "c": 7.552, "beta": 115.26}, "sites": [["Mg", "4i", 0.1326, 0, 0.6498], ["Ag", "4i", 0.1913, 0, 0.3269], ["Ag", "4i", 0.4809, 0, 0.6892], ["Zn", "2a", 0, 0, 0], ["Ga", "4i", 0.3312, 0, 0.9923]], "relaxed_in": "r²SCAN", "starting_structure": "a calculated one from the Alexandria database"}, "ground_state": {"method": "r²SCAN", "program": "our DFT code", "energy_above_hull_meV_per_atom": 43, "magnetic_order": "none"}, "notes_on_the_results": {"notes": ["Within 1.5 eV of the Fermi level the density of states, per eV and atom and averaged over about 0.1 eV, is highest (0.32) at +0.45 eV. Within 1.5 eV of the Fermi level it is lowest (0.24) at −0.25 eV.", "The rest of the states lies in shells that aren't named, such as most elements' outer s, or in no orbital, as between the atoms. At the Fermi level it is so large that the named shells are a poor description. Most metals' empty p shells aren't projected on, so their neighbours' counts and shares take in part of that weight."]}, "run_times": {"this_property": ["Our DFT code, r²SCAN single point with density of states (9 atoms, 720 k-points, 4,410-point k-mesh for the density of states): 70 s on 16 vCPUs (AMD EPYC)."]}}